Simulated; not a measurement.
{"formula": "Ti6O11", "space_group": "P-1", "property": "refractive index and optical absorption", "method": {"name": "r²SCAN+U by independent particles, moved to HSE06's gap, without excitons, local fields, phonons or spin–orbit coupling", "program": "dft", "known_error": "We have no test on magnets, and in our tests on 54 other crystals with direct gaps over 1.2 eV, it missed the refractive index measured below the gap by 3% on average."}, "notes": ["HSE06 can hold up moments and open a false gap in a compound that is really a metal, as many with one d electron or a mixed valence are.", "The onsets share the error of HSE06's gap. In our tests on seven magnetic oxides of Ti or V, HSE06's gap was 0.9 to 2.2 eV wider than the measured one.", "The remaining notes are on the crystal's structure and ground state.", "r²SCAN+U can choose the wrong magnetic order, or give one to a crystal that really has none.", "A U can give moments to a compound with one d electron that really has none, as it does the metal SrVO₃, and VO₂, whose ions really pair.", "With a U, an order of the d orbitals can distort a crystal far more than it really does."], "caution": "Some of these results are doubtful; see the notes after them.", "structure": {"cell": {"a": 5.307, "b": 7.526, "c": 21.008, "alpha": 87.87, "beta": 86.97, "gamma": 69.54}, "sites": [["Ti", "2i", 0.0467, 0.0171, 0.354], ["Ti", "2i", 0.0937, 0.0319, 0.0588], ["Ti", "2i", 0.1429, 0.3801, 0.2965], ["Ti", "2i", 0.1481, 0.0483, 0.2058], ["Ti", "2i", 0.1723, 0.3908, 0.115], ["Ti", "2i", 0.2098, 0.071, 0.5247], ["Ti", "2i", 0.2904, 0.4309, 0.4734], ["Ti", "2i", 0.3278, 0.1098, 0.8857], ["Ti", "2i", 0.3527, 0.4494, 0.7934], ["Ti", "2i", 0.3617, 0.1211, 0.7012], ["Ti", "2i", 0.4062, 0.4693, 0.9413], ["Ti", "2i", 0.4493, 0.4846, 0.6452], ["O", "2i", 0.0172, 0.338, 0.5187], ["O", "2i", 0.021, 0.3407, 0.2051], ["O", "2i", 0.0657, 0.0222, 0.8547], ["O", "2i", 0.072, 0.0254, 0.4446], ["O", "2i", 0.0844, 0.0294, 0.7288], ["O", "2i", 0.0909, 0.6972, 0.9322], ["O", "2i", 0.1342, 0.7132, 0.6531], ["O", "2i", 0.1529, 0.3837, 0.8792], ["O", "2i", 0.1843, 0.0602, 0.9669], ["O", "2i", 0.1944, 0.3903, 0.7066], ["O", "2i", 0.2356, 0.0784, 0.6185], ["O", "2i", 0.2704, 0.4235, 0.3826], ["O", "2i", 0.3142, 0.0962, 0.2928], ["O", "2i", 0.3169, 0.4382, 0.033], ["O", "2i", 0.3477, 0.1152, 0.121], ["O", "2i", 0.3649, 0.7894, 0.3487], ["O", "2i", 0.4091, 0.8031, 0.0682], ["O", "2i", 0.4233, 0.4755, 0.2712], ["O", "2i", 0.4227, 0.4759, 0.5551], ["O", "2i", 0.4335, 0.4777, 0.1453], ["O", "2i", 0.4729, 0.1577, 0.7933], ["O", "2i", 0.4848, 0.1605, 0.4811]], "relaxed_in": "r²SCAN+U (U = 1.4 eV on Ti)", "starting_structure": "a calculated one from the Open Quantum Materials Database"}, "values": {"refractive_index_at_long_wavelengths": 2.66, "electronic_permittivity": 7.06, "refractive_index_at_589_nm": 1.93, "refractive_index_at_589_nm_by_polarisation": {"at 22° from c": 1.43, "at 43° from b": 2.03, "at 34° from a": 2.26}, "birefringence_at_long_wavelengths": 0.472, "birefringence_at_589_nm": 0.83, "abbe_number": null, "onset_of_direct_absorption_at_1_per_μm_eV": 0.95, "onset_above_band_gap_eV": 0.19, "onset_of_direct_absorption_at_10_per_μm_eV": 1.1, "direct_absorption_at_589_nm_per_μm": 6.9, "efficiency_of_an_ideal_solar_cell_0.5_μm_thick_by_direct_absorption_percent": 22.3}, "ground_state": {"method": "r²SCAN+U", "program": "dft", "energy_above_hull_meV_per_atom": 15, "magnetic_order": "ferrimagnetic", "kind_of_order_is_decided_in_this_method": false}, "notes_on_the_results": {"notes": ["Every transition is moved up by 0.52 eV, which makes the least direct gap 0.95 eV, as in HSE06. The band gap in HSE06 is 0.77 eV, and without a phonon or the flip of a spin nothing is absorbed between the two.", "The transition across r²SCAN+U's least direct gap, at Γ, is forbidden or nearly so: its Kane energy 2|p|²/m is under 0.01 eV. No transition at that point up to 3.0 eV higher has a mean Kane energy of 1 eV.", "Some polarisation reaches 1 per μm at 0.95 eV, and at 1.08 eV all of them do, a spread of 0.12 eV. The first polarisation lies at 18° from c and the last at 36° from a, 85° apart.", "Up to 8 eV, the mean ε₂, smoothed by 0.1 eV, has peaks of 5.5 at 1.4 eV and 6.2 at 5.1 eV.", "Light of 589 nm lies above the direct gap, so the index there is the real part of a complex one, which we haven't tested and which can change fast with the wavelength. The mean index rises by 0.2673 from 656 to 486 nm, for an Abbe number of 3.5, which doesn't count, since the crystal absorbs at or near those wavelengths.", "Sunlight (AM1.5G) offers 56.6 mA/cm² above the band gap of 0.77 eV, of which a film 500 nm thick on a mirror, with no reflection at its front, absorbs 50.2 by direct transitions. With only the radiative loss of a perfect absorber with that gap, a film's efficiency would be 22.3%. That is as uncertain as the absorption near the edge.", "The shift exceeds the gap that it corrects, so the strength of the absorption near the edge is uncertain. Where that absorption is strong, the index is uncertain too, even at long wavelengths. In a magnet one shift for all transitions is crude, and those within an ion's own shell, which colour many such crystals, are missing.", "The remaining notes are on the crystal's structure and ground state.", "The crystal's relaxation began in space group C2/m with 34 atoms in the primitive cell, and didn't keep that symmetry.", "Another structure of this formula, a measured one (COD 1008195) in space group P-1 too but with its atoms arranged differently, lies 11 meV per atom below the crystal.", "Against the structure on which the magnetic orders were first compared, the lowest one's relaxation shifts atoms by up to 0.05 Å."]}, "run_times": {"this_property": ["HSE06 single point with band energies, 3 runs (68 atoms, 12 k-points, spin-polarised): from 3.3 min to 3.6 min (both of those: bands at 3 k-points) on 32 vCPUs (AMD EPYC), summing to 10 min.", "PBEsol+U single point, 2 runs (68 atoms, 6 k-points, spin-polarised): 15 to 22 s each on 16 vCPUs (AMD EPYC).", "PBEsol+U search for the lowest filling of the orbitals (68 atoms, 6 k-points, spin-polarised, light settings): 3.6 min on 16 vCPUs (AMD EPYC).", "r²SCAN+U single point with independent-particle optics (68 atoms, 160 k-points, 80-point k-mesh for the optics, 576 bands, k·p interpolation between the k-points, spin-polarised): 18 min on 16 vCPUs (AMD EPYC).", "r²SCAN+U single point with independent-particle optics (68 atoms, 160 k-points, 1 k-point for the optics, 196 empty bands, spin-polarised): 49 min on 32 vCPUs (AMD EPYC).", "Together these used 38 vCPU-hours."]}}